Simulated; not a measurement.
{"material": "amorphous SiO₂/largely crystalline HfO₂ with an oxide layer of 75% Sr and 25% Ca", "family": "dipole layers between amorphous silica and largely crystalline hafnia", "design": {"dopant": "Sr", "codopant": "Ca", "share": 25}, "added_cations_1e14_per_cm2": {"Ca": 1.81, "Sr": 5.44}, "method": "Learned potentials made this structure. NEP89 quenched the two films, and PET-MAD relaxed them, and then, with every mass set to 25 u, melted the middle of the stack at 5000 K, held it at 3200 K for 4.5 ps, cooled it to 1400 K in 9 ps and then to 100 K, and relaxed it. r²SCAN at 500 eV (PAW, Γ point, dipole correction) then relaxed it for up to 12 steps, towards 0.12 eV/Å. Atoms tagged 0 stayed where the potentials put them, and those tagged 2 moved as one body. The undoped stacks' and crystalline oxides' values were calculated beforehand in the DFT code, with the same PAW files. A threshold shift is the vacuum step of a blank, which is the same stack with a layer of HfO₂, less this stack's.", "check_against_measurements": "This method missed its check: for six elements, differences between mean shifts were 0.32 V off, where 0.25 was allowed and predicting no change gives 0.44. That supports a large change's direction, and not its size. The other quantities are unchecked. No measured shift was compared for Ca. Measured with Sr alone, in other stacks: the most negative of five caps of unknown dose (Kirsch et al., Applied Physics Letters, 2008), whose shifts were 0.25 to 0.6 V in size (Sivasubramani et al., VLSI Symposium 2007).", "limits": "There is no silicon channel, gate metal or fixed charge, and the layer was put at the interface by hand. The potentials have no explicit long-range electrostatics. PET-MAD's energies favour large dipoles more than r²SCAN's do, so it probably exaggerates differences between layers. The slab's free faces can set its gap. The melt's height is fixed by an assumed volume for each oxide, which the added thickness mostly repeats.", "note": "This is one small glass. Its step scatters from glass to glass by 0.6 to 1.2 V, depending on the layer, so only the mean of many is a prediction. A state's shares are as the DFT code divides it among the atoms, and another division would give other shares.", "zero_of_the_shifts": "The blank only adds HfO₂ to HfO₂, which should shift nothing, yet its vacuum step lies 0.26 ± 0.05 V from that of the stack with no layer, for an unknown cause. So the zero of these shifts is unsure by about that much, and those from the blank were mostly more negative than the measured ones.", "threshold_shift_of_all_cells_V": {"mean": -1.085, "standard_error": 0.088, "cells": 127, "mean_from_the_stack_with_no_layer": -0.816}, "r2SCAN": {"vacuum_step_hafnia_less_silica_eV": -1.527, "slab_gap_eV": 3.348, "highest_filled_state_shares": {"O": 0.95, "Si": 0.03, "Hf": 0.0, "Ca": 0.0, "Sr": 0.02}, "lowest_empty_state_shares": {"O": 0.39, "Si": 0.0, "Hf": 0.61, "Ca": 0.0, "Sr": 0.0}, "threshold_shift_V": 0.793, "largest_force_left_eV_per_angstrom": 0.079, "dopants": {"Ca": {"effective_coordination_number": 4.19, "oxygen_bond_angstrom": 2.315, "share_of_its_oxygens_on_Si": 0.7, "share_of_its_oxygens_on_Hf": 0.3}, "Sr": {"effective_coordination_number": 4.77, "oxygen_bond_angstrom": 2.478, "share_of_its_oxygens_on_Si": 0.52, "share_of_its_oxygens_on_Hf": 0.56}}, "Si_O_Si_bridges": 41, "oxygens_on_one_Si": 14, "O_O_bonds": 0}, "structure_from_the_learned_potentials": {"cell_angstrom": [10.5, 10.5, 29.0], "elements": "O O Si O O O O O O O Si O O O Si Si O O Si Si O O Si Si O O Si O Si Si O Si Si Si Si Si O Si Si O Si O Si O O O O O Si O O O O O O Si O O O O O O O Si O O Si O O O O O O Hf Hf Hf O O O Hf O O O O O Hf O O O Hf Hf Hf O O O Hf O O O O O Hf O O O O O O O Hf O O O O Hf O Hf O O Hf Hf O O O Hf O O O O O Hf O Hf Hf Hf Hf O Hf O O O Hf O Hf Ca O O O Sr O O Sr Sr Ca Sr O O O Sr Sr", "tags": "1010001011010010111101101000001110001111111110101111000010000010000101112211222121112211111212222121121221212212111112122111222222211112111222211111111111111111", "positions_angstrom": [[8.737, 9.116, 9.989], [10.096, 2.97, 6.094], [4.851, 3.012, 11.936], [10.276, 7.886, 8.218], [8.275, 9.634, 7.574], [0.673, 5.413, 7.336], [10.21, 3.287, 11.132], [6.567, 9.819, 5.429], [9.505, 5.648, 12.196], [3.614, 2.257, 11.163], [7.968, 6.648, 6.443], [5.106, 7.99, 11.931], [10.433, 0.871, 7.639], [6.603, 4.826, 8.435], [7.965, 6.186, 12.232], [10.237, 1.318, 6.084], [3.396, 6.366, 11.111], [5.875, 1.858, 12.413], [9.222, 2.891, 9.908], [2.134, 5.464, 10.675], [8.426, 7.992, 5.587], [7.744, 1.815, 14.327], [6.282, 1.293, 13.956], [3.906, 7.888, 7.993], [1.096, 6.308, 9.776], [9.047, 0.356, 5.46], [1.273, 0.52, 8.47], [5.052, 3.951, 6.614], [8.095, 9.594, 5.961], [8.754, 8.41, 8.526], [7.895, 7.7, 12.74], [3.75, 8.012, 11.078], [3.116, 2.72, 9.68], [2.573, 0.771, 5.93], [4.541, 2.48, 7.064], [5.128, 10.182, 6.094], [7.731, 3.378, 10.263], [3.74, 2.851, 14.643], [9.77, 10.388, 10.467], [9.829, 10.443, 12.03], [6.758, 4.639, 10.055], [2.596, 8.879, 11.673], [6.03, 6.222, 16.824], [2.663, 4.253, 9.723], [1.481, 4.92, 12.045], [2.347, 10.496, 7.366], [6.181, 10.214, 13.891], [4.578, 6.407, 7.844], [10.467, 4.353, 12.364], [10.399, 3.757, 13.84], [7.353, 6.008, 10.675], [5.419, 4.159, 10.92], [7.896, 7.128, 8.012], [5.435, 1.147, 6.776], [3.135, 2.264, 6.268], [9.962, 4.317, 7.056], [9.131, 1.272, 9.846], [4.354, 2.448, 8.671], [2.32, 7.533, 7.754], [6.473, 6.124, 6.086], [8.878, 5.3, 6.333], [1.109, 0.936, 5.249], [4.119, 8.424, 9.499], [0.96, 6.769, 8.23], [9.624, 3.639, 8.503], [4.681, 8.892, 6.98], [5.628, 5.337, 7.237], [1.869, 1.824, 9.218], [3.78, 10.468, 5.17], [4.248, 3.772, 13.28], [2.59, 1.846, 14.3], [0.711, 10.117, 9.694], [5.831, 5.7, 21.819], [7.086, 2.198, 23.4], [8.731, 3.796, 18.341], [5.935, 2.386, 19.647], [8.554, 5.702, 22.006], [5.832, 2.199, 21.818], [5.794, 0.45, 23.775], [2.996, 7.515, 17.992], [5.792, 7.455, 23.775], [1.912, 7.536, 19.718], [10.085, 2.111, 18.188], [2.256, 2.749, 18.56], [0.539, 3.951, 23.767], [9.67, 7.451, 22.293], [5.553, 5.912, 15.361], [9.888, 7.494, 20.169], [4.926, 2.589, 17.961], [0.547, 8.92, 16.328], [8.822, 0.449, 18.196], [7.088, 9.197, 23.4], [9.561, 7.538, 16.224], [3.306, 2.201, 22.015], [5.834, 9.196, 21.817], [9.669, 3.951, 22.292], [0.54, 0.45, 23.768], [9.604, 5.768, 18.31], [8.556, 9.2, 22.007], [4.558, 4.051, 20.058], [9.151, 3.775, 16.442], [4.418, 7.453, 22.305], [9.89, 0.416, 20.143], [8.236, 7.449, 23.823], [2.981, 3.951, 23.827], [4.665, 7.328, 20.239], [5.793, 3.953, 23.776], [4.687, 6.051, 17.875], [8.233, 3.951, 23.819], [1.831, 9.2, 23.4], [7.528, 1.99, 18.474], [0.539, 7.45, 23.768], [4.523, 8.87, 18.092], [10.222, 3.949, 20.066], [5.963, 5.647, 19.728], [2.055, 5.471, 18.303], [0.828, 2.051, 19.74], [0.582, 5.695, 21.811], [1.937, 7.368, 16.287], [1.832, 5.698, 23.399], [7.088, 5.701, 23.4], [7.157, 7.226, 19.619], [5.113, 0.468, 20.007], [7.477, 9.547, 18.719], [9.669, 0.452, 22.294], [3.304, 9.203, 22.014], [2.98, 0.451, 23.83], [3.304, 5.702, 22.013], [0.579, 2.199, 21.813], [8.235, 0.449, 23.822], [4.42, 0.452, 22.306], [1.997, 0.43, 19.921], [8.591, 7.606, 18.192], [0.866, 9.296, 19.739], [5.784, 8.987, 19.633], [4.42, 3.953, 22.303], [6.927, 5.086, 17.638], [3.546, 4.044, 17.9], [6.92, 7.569, 16.92], [0.581, 9.196, 21.812], [8.552, 2.2, 22.006], [1.833, 2.2, 23.399], [2.978, 7.451, 23.828], [0.582, 5.874, 19.702], [9.91, 1.704, 14.946], [0.769, 10.103, 14.862], [9.996, 9.122, 18.231], [1.908, 9.342, 17.852], [1.719, 0.19, 12.725], [7.045, 5.21, 13.114], [5.205, 2.099, 14.963], [3.524, 0.6, 17.867], [6.798, 9.53, 11.638], [4.982, 6.097, 13.156], [7.84, 8.799, 14.896], [3.364, 3.848, 15.904], [9.075, 0.028, 16.33], [7.225, 4.045, 19.945], [0.417, 5.355, 15.822], [7.193, 3.991, 15.105]]}, "structure_after_r2SCAN": {"cell_angstrom": [10.5, 10.5, 29.0], "elements": "O O Si O O O O O O O Si O O O Si Si O O Si Si O O Si Si O O Si O Si Si O Si Si Si Si Si O Si Si O Si O Si O O O O O Si O O O O O O Si O O O O O O O Si O O Si O O O O O O Hf Hf Hf O O O Hf O O O O O Hf O O O Hf Hf Hf O O O Hf O O O O O Hf O O O O O O O Hf O O O O Hf O Hf O O Hf Hf O O O Hf O O O O O Hf O Hf Hf Hf Hf O Hf O O O Hf O Hf Ca O O O Sr O O Sr Sr Ca Sr O O O Sr Sr", "tags": "1010001011010010111101101000001110001111111110101111000010000010000101112211222121112211111212222121121221212212111112122111222222211112111222211111111111111111", "positions_angstrom": [[8.762, 9.124, 9.99], [10.096, 2.97, 6.094], [4.894, 3.032, 11.864], [10.276, 7.886, 8.218], [8.275, 9.634, 7.574], [0.673, 5.413, 7.336], [10.282, 3.291, 11.098], [6.567, 9.819, 5.429], [9.622, 5.682, 12.093], [3.594, 2.323, 11.147], [7.968, 6.648, 6.443], [5.102, 8.024, 11.933], [10.433, 0.871, 7.639], [6.603, 4.826, 8.435], [8.07, 6.18, 12.143], [10.237, 1.318, 6.084], [3.471, 6.378, 11.012], [5.882, 1.824, 12.281], [9.256, 2.886, 9.91], [2.203, 5.485, 10.602], [8.426, 7.992, 5.587], [7.944, 1.984, 13.984], [6.494, 1.359, 13.793], [3.906, 7.888, 7.993], [1.107, 6.322, 9.774], [9.047, 0.356, 5.46], [1.273, 0.52, 8.47], [5.052, 3.951, 6.614], [8.095, 9.594, 5.961], [8.754, 8.41, 8.526], [7.951, 7.69, 12.646], [3.765, 8.02, 11.052], [3.106, 2.743, 9.648], [2.573, 0.771, 5.93], [4.541, 2.48, 7.064], [5.128, 10.182, 6.094], [7.772, 3.382, 10.276], [3.964, 2.872, 14.592], [9.811, 10.372, 10.489], [9.915, 10.413, 12.055], [6.806, 4.645, 10.034], [2.592, 8.86, 11.643], [6.423, 6.365, 16.692], [2.686, 4.284, 9.622], [1.596, 4.915, 11.978], [2.347, 10.496, 7.366], [6.458, 10.275, 13.817], [4.578, 6.407, 7.844], [10.575, 4.387, 12.285], [10.565, 3.825, 13.772], [7.426, 6.026, 10.606], [5.451, 4.183, 10.863], [7.896, 7.128, 8.012], [5.435, 1.147, 6.776], [3.135, 2.264, 6.268], [9.962, 4.317, 7.056], [9.174, 1.265, 9.882], [4.354, 2.448, 8.671], [2.32, 7.533, 7.754], [6.473, 6.124, 6.086], [8.878, 5.3, 6.333], [1.109, 0.936, 5.249], [4.143, 8.46, 9.485], [0.96, 6.769, 8.23], [9.624, 3.639, 8.503], [4.681, 8.892, 6.98], [5.628, 5.337, 7.237], [1.859, 1.836, 9.21], [3.78, 10.468, 5.17], [4.367, 3.8, 13.225], [2.822, 1.829, 14.328], [0.738, 10.106, 9.694], [6.215, 5.86, 21.663], [7.47, 2.358, 23.245], [9.087, 3.947, 18.229], [6.295, 2.544, 19.511], [8.938, 5.862, 21.85], [6.216, 2.359, 21.663], [6.178, 0.609, 23.62], [3.451, 7.639, 17.971], [6.176, 7.615, 23.619], [2.263, 7.699, 19.628], [10.461, 2.241, 18.015], [2.628, 2.87, 18.403], [0.923, 4.111, 23.611], [10.054, 7.611, 22.138], [5.88, 5.999, 15.266], [10.246, 7.696, 19.978], [5.318, 2.747, 17.802], [1.055, 8.86, 16.189], [9.142, 0.623, 17.994], [7.472, 9.357, 23.245], [9.996, 7.613, 16.093], [3.69, 2.361, 21.859], [6.218, 9.356, 21.661], [10.052, 4.11, 22.137], [0.924, 0.61, 23.612], [9.994, 5.907, 18.164], [8.94, 9.36, 21.851], [4.928, 4.201, 19.911], [9.427, 3.887, 16.322], [4.802, 7.613, 22.149], [10.272, 0.561, 19.999], [8.619, 7.609, 23.668], [3.364, 4.111, 23.671], [5.011, 7.488, 20.063], [6.176, 4.113, 23.62], [5.092, 6.198, 17.753], [8.617, 4.111, 23.663], [2.215, 9.359, 23.245], [7.897, 2.156, 18.4], [0.922, 7.61, 23.612], [4.96, 9.026, 17.942], [10.594, 4.093, 19.922], [6.346, 5.793, 19.576], [2.479, 5.602, 18.282], [1.181, 2.189, 19.578], [0.966, 5.855, 21.655], [2.45, 7.375, 16.202], [2.216, 5.858, 23.243], [7.471, 5.861, 23.244], [7.525, 7.365, 19.449], [5.494, 0.624, 19.856], [7.904, 9.66, 18.621], [10.053, 0.611, 22.139], [3.688, 9.363, 21.859], [3.364, 0.611, 23.674], [3.688, 5.862, 21.857], [0.963, 2.358, 21.657], [8.619, 0.609, 23.666], [4.804, 0.611, 22.15], [2.365, 0.575, 19.736], [8.981, 7.783, 18.031], [1.214, 9.462, 19.561], [6.189, 9.143, 19.488], [4.804, 4.113, 22.148], [7.303, 5.225, 17.523], [3.911, 4.173, 17.791], [7.347, 7.692, 16.73], [0.965, 9.356, 21.657], [8.936, 2.36, 21.851], [2.217, 2.36, 23.243], [3.362, 7.611, 23.672], [0.951, 6.037, 19.559], [10.058, 1.795, 14.774], [0.884, 10.105, 14.774], [10.395, 9.343, 17.944], [2.343, 9.419, 17.723], [1.856, 0.252, 12.649], [7.183, 5.157, 12.997], [5.453, 2.15, 14.863], [3.916, 0.731, 17.68], [6.786, 9.513, 11.554], [5.174, 6.136, 13.13], [8.361, 8.988, 14.649], [3.625, 3.926, 15.81], [9.003, 0.362, 16.139], [7.598, 4.206, 19.835], [0.759, 5.342, 15.694], [7.415, 4.026, 15.038]]}, "run_times": ["melt and quench of 2 cells with the learned potential PET-MAD, 64 runs (160 atoms): 2,532 to 5,174 s each on 4 vCPUs (AMD EPYC, Intel Xeon).", "r²SCAN relaxation, 127 runs (160 atoms): 103 to 1,049 s each on 16 vCPUs (AMD EPYC, Intel Xeon).", "HSE06 single point, 4 runs (160 atoms): 415 to 643 s each on 16 vCPUs (AMD EPYC)."]}